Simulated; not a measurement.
{"formula": "ZnTeO3", "space_group": "Pbca", "property": "electric field gradients and quadrupole couplings", "method": {"name": "r²SCAN", "program": "dft", "known_error": "In our tests on 74 crystals, 83 quadrupole couplings of various elements lay typically 10% from the measured ones, and within 25% four times in five, though small ones can be far off."}, "notes": ["The gradients are for atoms at rest. Vzz is the tensor's principal value of largest size. A coupling is the size of eQVzz/h, for the isotope's tabulated quadrupole moment Q (Stone, IAEA, INDC(NDS)-0833, 2021). A site's number counts its element's sites in the structure's order.", "Spin–orbit coupling is left out, which can move the gradients at and beside Te. In our tests it moved some heavy elements' by next to nothing, and Bi's in Bi₂Se₃ by over half.", "The remaining notes are on the crystal's structure and ground state.", "The gap in r²SCAN is typically 20 to 30% too narrow, by our tests."], "caution": "The crystal's structure or ground state is in some doubt; see the notes after the results.", "structure": {"cell": {"a": 6.341, "b": 12.32, "c": 7.375}, "sites": [["Zn", "8c", 0.121, 0.0899, 0.11], ["Te", "8c", 0.0903, 0.1433, 0.5619], ["O", "8c", 0.03, 0.59, 0.1567], ["O", "8c", 0.1561, 0.5649, 0.5362], ["O", "8c", 0.1953, 0.2245, 0.9734]], "relaxed_in": "r²SCAN", "starting_structure": "a measured one from the Crystallography Open Database"}, "values": {"sites": {"Zn": {"Vzz_1e21_V_per_m2": -3.45, "asymmetry": 0.73, "Vzz_axis": "towards a neighbouring O", "isotope": "67Zn", "quadrupole_coupling_size_MHz": 10.2, "highest_NQR_line_MHz": 2.81}, "Te": {"Vzz_1e21_V_per_m2": -46.4, "asymmetry": 0.12}, "O1": {"Vzz_1e21_V_per_m2": 9.65, "asymmetry": 0.7, "isotope": "17O", "quadrupole_coupling_size_MHz": 5.97, "highest_NQR_line_MHz": 1.66}, "O2": {"Vzz_1e21_V_per_m2": 10.3, "asymmetry": 0.52, "isotope": "17O", "quadrupole_coupling_size_MHz": 6.4, "highest_NQR_line_MHz": 1.83}, "O3": {"Vzz_1e21_V_per_m2": 10.4, "asymmetry": 0.52, "isotope": "17O", "quadrupole_coupling_size_MHz": 6.42, "highest_NQR_line_MHz": 1.84}}}, "ground_state": {"method": "r²SCAN", "program": "dft", "energy_above_hull_meV_per_atom": 0, "magnetic_order": "none"}, "notes_on_the_results": {"notes": ["The remaining notes are on the crystal's structure and ground state.", "Learned potentials relaxed some other structures of this formula and put them higher, and DFT didn't calculate them, so one may still be lower."]}, "run_times": {"this_property": ["r²SCAN single point with electric field gradients (40 atoms, 90 k-points): 21 s on 16 vCPUs (AMD EPYC)."]}}